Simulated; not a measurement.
{"series": "Single impacts of Ar at 25 eV on Si(111), with one OH on each top Si atom, along the normal", "what_changes": "the aim", "about": "These values are gathered from the members' own records, and the series may have further members that aren't given here. A pair of members is compared in the methods that have both. The methods disagree on it if two put it in opposite orders, each by more than any stated margin, and it's otherwise too close to tell if one is within that margin. Signs are counted likewise. A percentage is null where the mean size is within the margin. Agreement between methods doesn't show that they're right.", "quantities": [{"quantity": "the share of its energy that the projectile takes away, in %", "methods_and_checks": ["Each value is from one trajectory of a neutral atom into a slab at rest, by Born–Oppenheimer dynamics in VASP in the functional that is named. It hasn't been checked against measurements. The periodic cells are small, which can change what leaves and the damage. Such cells were tested against much larger ones with Ar, on a learned potential. Where either cell lost an atom off its top, both lost as many in about 70%. The counts of broken bonds differed by 28% of their mean. Bonds are judged by distance."], "members": [{"member": "a point 0.1 Å from the highest Si atom", "note": "In r²SCAN: The Ar is reflected, and keeps 0.44 eV (1.7% of its energy). Nothing else leaves within 349 fs. Once relaxed, atoms of the slab that have moved by over 1 Å: 2 Si, 1 O and 1 H (the deepest began 7.0 Å beneath the host's top). The furthest move is 5.41 Å. Bonds between its remaining atoms that are broken: 4 Si–Si, 1 Si–O and 1 O–H. New ones: 6 Si–Si, 2 Si–O and 1 Si–H (1.48 to 2.75 Å). Its own record lists a doubt.", "r²SCAN": 1.7}, {"member": "point 1 of an evenly scattered sequence", "note": "In r²SCAN: The Ar is still trapped at the end, and once relaxed lies 1.4 Å beneath the host's top, 2.53 Å from the nearest Si. Nothing leaves within 591 fs. Once relaxed, the slab's remaining atoms are within 0.8 Å of their places, and no bond between them is broken or new. Its own record lists a doubt.", "r²SCAN": 0.0}]}, {"quantity": "the projectile's greatest depth beneath the host's highest atom, in Å", "methods_and_checks": ["Each value is from one trajectory of a neutral atom into a slab at rest, by Born–Oppenheimer dynamics in VASP in the functional that is named. It hasn't been checked against measurements."], "members": [{"member": "a point 0.1 Å from the highest Si atom", "note": "Its own record lists a doubt.", "r²SCAN": -2.56}, {"member": "point 1 of an evenly scattered sequence", "note": "Its own record lists a doubt.", "r²SCAN": 2.49}]}, {"quantity": "the greatest kinetic energy of any of the slab's atoms, in eV", "methods_and_checks": ["Each value is from one trajectory of a neutral atom into a slab at rest, by Born–Oppenheimer dynamics in VASP in the functional that is named. It hasn't been checked against measurements."], "members": [{"member": "a point 0.1 Å from the highest Si atom", "note": "Its own record lists a doubt.", "r²SCAN": 15.19}, {"member": "point 1 of an evenly scattered sequence", "note": "Its own record lists a doubt.", "r²SCAN": 3.15}]}, {"quantity": "the potential energy at the step with the greatest force on the projectile, in eV", "methods_and_checks": ["Single points in VASP on structures from one r²SCAN trajectory for each member, counted from the slab at rest and the projectile far away. All the methods share those structures, and what an impact leaves is partly chance, so their agreement doesn't make a jump between members a trend. No such energy has been checked against a measurement."], "members": [{"member": "a point 0.1 Å from the highest Si atom", "note": "Its own record lists a doubt.", "r²SCAN": 11.01, "r²SCAN+rVV10": 10.9, "PBEsol": 10.44, "RPBE": 11.27}, {"member": "point 1 of an evenly scattered sequence", "note": "Its own record lists a doubt.", "r²SCAN": 18.18, "r²SCAN+rVV10": 17.88, "PBEsol": 16.42, "RPBE": 18.48, "HSE06": 18.46}], "agreement": {"margin": 0.2, "all methods": {"on_each_member's_sign": {"agree": 2, "disagree": 0}, "on_each_pair's_order": {"agree": 1, "disagree": 0}}, "r²SCAN+rVV10 against r²SCAN": {"on_each_member's_sign": {"agree": 2, "disagree": 0}, "on_each_pair's_order": {"agree": 1, "disagree": 0}, "mean_difference": -0.205, "mean_absolute_difference_as_percent_of_the_mean_size": 1.4, "mean_absolute_difference_in_changes_between_members_as_percent_of_their_mean_size": 2.6}, "PBEsol against r²SCAN": {"on_each_member's_sign": {"agree": 2, "disagree": 0}, "on_each_pair's_order": {"agree": 1, "disagree": 0}, "mean_difference": -1.16, "mean_absolute_difference_as_percent_of_the_mean_size": 8.0, "mean_absolute_difference_in_changes_between_members_as_percent_of_their_mean_size": 16.6}, "RPBE against r²SCAN": {"on_each_member's_sign": {"agree": 2, "disagree": 0}, "on_each_pair's_order": {"agree": 1, "disagree": 0}, "mean_difference": 0.28, "mean_absolute_difference_as_percent_of_the_mean_size": 1.9, "mean_absolute_difference_in_changes_between_members_as_percent_of_their_mean_size": 0.6}}}, {"quantity": "the lasting energy of the relaxed slab and of all that left it, in eV", "methods_and_checks": ["Single points in VASP on structures from one r²SCAN trajectory for each member, counted from the slab at rest and the projectile far away. All the methods share those structures, and what an impact leaves is partly chance, so their agreement doesn't make a jump between members a trend. No such energy has been checked against a measurement. The periodic cells are small, which can change what leaves and the damage. Such cells were tested against much larger ones with Ar, on a learned potential. Where either cell lost an atom off its top, both lost as many in about 70%. The counts of broken bonds differed by 28% of their mean. Bonds are judged by distance."], "members": [{"member": "a point 0.1 Å from the highest Si atom", "note": "One k-point couples the damage to its periodic images, so each method's value includes +0.06 eV, by which a shifted 2×2 mesh changes r²SCAN's on the same structures. Its own record lists a doubt.", "r²SCAN": 5.26, "r²SCAN+rVV10": 5.2, "PBEsol": 4.35, "RPBE": 4.91}, {"member": "point 1 of an evenly scattered sequence", "note": "One k-point couples the damage to its periodic images, so each method's value includes +0.01 eV, by which a shifted 2×2 mesh changes r²SCAN's on the same structures. Its own record lists a doubt.", "r²SCAN": 6.46, "r²SCAN+rVV10": 6.27, "PBEsol": 5.58, "RPBE": 6.64}], "agreement": {"margin": 0.3, "all methods": {"on_each_member's_sign": {"agree": 2, "disagree": 0}, "on_each_pair's_order": {"agree": 1, "disagree": 0}}, "r²SCAN+rVV10 against r²SCAN": {"on_each_member's_sign": {"agree": 2, "disagree": 0}, "on_each_pair's_order": {"agree": 1, "disagree": 0}, "mean_difference": -0.125, "mean_absolute_difference_as_percent_of_the_mean_size": 2.1, "mean_absolute_difference_in_changes_between_members_as_percent_of_their_mean_size": 10.8}, "PBEsol against r²SCAN": {"on_each_member's_sign": {"agree": 2, "disagree": 0}, "on_each_pair's_order": {"agree": 1, "disagree": 0}, "mean_difference": -0.895, "mean_absolute_difference_as_percent_of_the_mean_size": 15.3, "mean_absolute_difference_in_changes_between_members_as_percent_of_their_mean_size": 2.5}, "RPBE against r²SCAN": {"on_each_member's_sign": {"agree": 2, "disagree": 0}, "on_each_pair's_order": {"agree": 1, "disagree": 0}, "mean_difference": -0.085, "mean_absolute_difference_as_percent_of_the_mean_size": 4.5, "mean_absolute_difference_in_changes_between_members_as_percent_of_their_mean_size": 44.2}}}]}